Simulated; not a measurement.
{"formula": "Pt5Cu6Ag", "space_group": "Cmmm", "property": "plasma frequency and Fermi velocity", "method": {"name": "r²SCAN", "program": "The DFT code and BoltzTraP2 26.3.1", "known_error": "In our tests on 28 metals, its plasma frequencies missed the measured ones by 13% in the median and were mostly too high, most of all in the magnets Fe and FeSn, at 1.7 and 2.6 times the measured."}, "notes": ["BoltzTraP2 interpolated the bands from 3860 irreducible k-points. The sums over the Fermi surface are at 300 K, without spin–orbit coupling. The plasma frequency is Drude's, unscreened. All electrons are taken to have one mean free path λ, which isn't calculated. Correlations that make electrons heavier are left out."], "structure": {"cell": {"a": 3.939, "b": 11.805, "c": 7.009}, "sites": [["Pt", "2a", 0, 0, 0], ["Pt", "4i", 0, 0.3343, 0], ["Pt", "4j", 0, 0.3326, 0.5], ["Cu", "4l", 0, 0.5, 0.2486], ["Cu", "8n", 0, 0.1682, 0.2483], ["Ag", "2d", 0, 0, 0.5]], "relaxed_in": "r²SCAN", "starting_structure": "a calculated one from the Alexandria database"}, "values": {"plasma_frequency_eV": 5.81, "rms_fermi_velocity_1e5_m_per_s": 6.04, "resistivity_times_mean_free_path_1e-16_ohm_m2": 9.76, "lowest_plasma_frequency_eV": 5.37, "highest_plasma_frequency_eV": 6.23, "resistivity_times_mean_free_path_along_best_axis_1e-16_ohm_m2": 8.61, "resistivity_times_mean_free_path_along_worst_axis_1e-16_ohm_m2": 12.0}, "ground_state": {"method": "r²SCAN", "program": "dft", "energy_above_hull_meV_per_atom": 39, "magnetic_order": "none"}, "notes_on_the_results": {"notes": ["The plasma frequency is 6.23 eV along a, 5.79 along b and 5.37 along c, with a root mean square of 5.81. On their own k-mesh, these sums have 0.48 states per eV and atom at the Fermi level.", "The resistivity times λ is 8.61 × 10⁻¹⁶ Ω m² along a, 9.28 along b and 12.0 along c, with a harmonic mean of 9.76."]}, "run_times": {"this_property": ["r²SCAN single point with band energies, 15 runs (12 atoms, 300 k-points): from 16 s (bands at 88 k-points) to 64 s (bands at 320 k-points) on 16 vCPUs (Intel Xeon), summing to 10 min.", "BoltzTraP2, band interpolation and Boltzmann transport, 4 runs (12 atoms, 11 bands): from 18 s (228 irreducible k-points) to 31 s (1,428 irreducible k-points) on 4 vCPUs (Intel Xeon), summing to 87 s.", "BoltzTraP2, band interpolation and Boltzmann transport (12 atoms, 11 bands, 3,860 irreducible k-points): 70 s on 32 vCPUs (AMD EPYC).", "Together these used 3.4 vCPU-hours."]}}